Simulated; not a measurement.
{"what": "Modifying a surface, as before an etch: O replaced by 2 F, on bare amorphous InGaZnO₄", "coverage": "9 exchanges in the cell, which is 7.7 per nm²", "series": "The coverage changes, through 1, 2, 4, 7 and 9 in the cell.", "method": "Plane-wave PAW DFT in our DFT code, with a smooth cutoff centred on 570 eV, a Γ-centred 2×2 mesh, a dipole correction, and Gaussian smearing of 0.02 eV, extrapolated to zero. Slabs and gases were relaxed in r²SCAN+rVV10. RPBE, rev-vdW-DF2 and HSE06 are single points on the r²SCAN+rVV10 structures and lattice, and of those only rev-vdW-DF2 has dispersion. The cell keeps the untreated lattice, so a modified layer can be strained. Energies have no zero-point, thermal or spin–orbit terms, and none is a barrier. Each slab's energy had a search for lower electronic states, spin-polarised ones included (a lighter one in HSE06). Each gas is the lowest of a few shapes, in each functional's own lowest spin, which needn't be the measured ground state.", "starting_surface": "Ga₁₂In₁₂Zn₁₂H₆O₅₁, over 116.4 Å². The slab was cut from a glass that the learned potential PET-MAD-S 1.6 quenched from the melt, and that r²SCAN+rVV10 relaxed to zero stress. Its lower part is held, and carries three split water molecules. That potential placed the water, and annealed the slab, and r²SCAN+rVV10 then chose among several forms. This is one patch of 1.2 nm² of one glass, whose sites differ from each other and from other patches'.", "search": "Basin hopping with short anneals, on the learned potentials PET-MAD-XS and PET-MAD-S (1.6), which have no spin, tried 13,650 structures, with the added atoms on the surface, in its bonds and beneath it. From the lowest, 200 more were tried on another learned potential. The lowest structures with other added elements were also tried here, first on a learned potential. The surface's own atoms could move, but none was added or lost beyond the exchange, which fixes only the net composition. A structure didn't count if a molecule had come off, if two like added atoms had bonded, if one lay among the held atoms, or if it stood over 6 Å above the starting top. DFT calculated 19 of them and relaxed 11, with PET-MAD-S choosing the optimiser's steps. The lowest in this cell needn't be the real surface's form, nor one that it can reach.", "known_errors": "This surface's values haven't been checked against measurements. On elemental metals, r²SCAN+rVV10 overbound 14 measured adatoms by a mean 12% of their bonds (0.41 eV), and RPBE erred by 5%. Against nine measured enthalpies of reactions among main-group gases, the bare electronic energies were off by a mean 2% (0.16 eV) in r²SCAN+rVV10, 8% in RPBE, 5% in rev-vdW-DF2 and 2% in HSE06. Against four of tungsten's fluorides, which also lack spin–orbit coupling, r²SCAN+rVV10 overbound by a mean 7% (0.9 eV). Removal energies haven't been checked against measurements, and aren't etch rates. They can jump by several eV between coverages, with how well the hole heals. Of about 1,600 whose remaining atoms another calculation also reached, a fifth were over 10% lower with the rest in its lowest known form. RPBE's removal energies can be far below the others'. In one test each on Si, TiN and HfO₂, relaxing the slabs in RPBE at its own volume raised them by 1, 5 and 19% (up to 0.65 eV), which closed under a fifth of that difference. A second search, twice as hard and from another seed, ended over 0.05 eV a cell above or below the first in 3 of 78 plain overlayers, and in 33 of 76 rebuilt layers. Those 33 differed by a median 3% of the mean reaction energy (0.04 eV), and four by over 10%. On the same structures and one k-point, VASP differed from our DFT code by a mean 0.7% in both 173 reaction energies (0.01 eV) and 100 removal energies (0.03 eV). Lower structures can still have been missed. A rebuilt layer's shift of levels depends on the structure that its search ended in, which all the methods share. In 76 such layers a second search moved it by a mean 22% (0.24 eV) in r²SCAN+rVV10, and by up to 2 eV, with a change of sign. It moved 78 plain overlayers' shifts by a mean 4%, and seven of those by 0.05 to 0.5 eV.", "lowest_structure_in_r²SCAN+rVV10": "Back bonds broken in the cell, besides those of the atoms that were exchanged: 1. Added atoms that lie beneath a neighbour: 7. Atoms other than H, N, O, S and halogens that lie over 1.2 Å from the starting places that they best match: 1 Ga (up to 1.5 Å). New bonds among the surface's own atoms: 1 In–O, 1 Zn–O and 2 Ga–O.", "reaction_energies_eV (negative is downhill)": [{"reaction": "O(surface) + 2 HF(g) → 2 F(surface) + H₂O(g)", "mean_from_the_starting_surface": {"r²SCAN+rVV10": -1.81, "RPBE": -1.16, "rev-vdW-DF2": -1.46, "HSE06": -1.51}, "methods_on_its_sign": "they agree", "mean_from_7_to_9_in_the_cell": {"r²SCAN+rVV10": -1.53, "RPBE": -0.99, "rev-vdW-DF2": -1.21, "HSE06": -1.26}}, {"reaction": "O(surface) + F₂(g) → 2 F(surface) + 1/2 O₂(g)", "mean_from_the_starting_surface": {"r²SCAN+rVV10": -4.95, "RPBE": -4.19, "rev-vdW-DF2": -4.45, "HSE06": -4.7}, "methods_on_its_sign": "they agree"}], "taking_off_an_atom": {"about": "The energy to take one atom of the surface into the gas, alone or with ligands from within 5 Å. PET-MAD-S ranked up to 12 unlike atoms that have enough within that reach, mostly with only their own and the nearest others, and DFT relaxed what the easiest of those left behind. That had no further search, so each value is an upper bound on its reaction's energy in this cell. A lone atom was taken from a modified site. Bonds and moves are net changes, since a like atom can drop into the hole. Only these products were tried.", "from_this_surface": [{"leaves_as": "InF₃(g)", "its_unpaired_electrons_in_r²SCAN+rVV10": 0, "energy_eV": {"r²SCAN+rVV10": 5.56, "RPBE": 3.23, "rev-vdW-DF2": 4.56, "HSE06": 4.56}, "methods_on_the_sign": "they agree", "bonds_cut": {"In–O": 2, "In–F": 1, "Ga–F": 2, "Zn–F": 1}, "net_bonds_gained_by_the_rest": {"In–F": 2, "Ga–O": 1, "In–O": -1}, "its_ligands": "It had 3 of its 3 ligands already.", "atoms_tried": 2, "largest_move_of_the_rest_Å": 0.75}, {"leaves_as": "GaF₃(g)", "its_unpaired_electrons_in_r²SCAN+rVV10": 0, "energy_eV": {"r²SCAN+rVV10": 3.79, "RPBE": 1.32, "rev-vdW-DF2": 2.76, "HSE06": 2.69}, "methods_on_the_sign": "they agree", "bonds_cut": {"Ga–O": 1, "Ga–F": 2, "Zn–F": 1, "In–F": 1}, "net_bonds_gained_by_the_rest": {"Ga–O": -2, "Zn–O": 1, "Ga–F": 1, "Zn–F": -2}, "its_ligands": "It had 3 of its 3 ligands already.", "atoms_tried": 5, "largest_move_of_the_rest_Å": 1.66}, {"leaves_as": "ZnF₂(g)", "its_unpaired_electrons_in_r²SCAN+rVV10": 0, "energy_eV": {"r²SCAN+rVV10": 3.87, "RPBE": 1.72, "rev-vdW-DF2": 2.92, "HSE06": 2.95}, "methods_on_the_sign": "they agree", "bonds_cut": {"Zn–O": 1, "Zn–F": 4, "Ga–F": 1}, "its_ligands": "It had 2 of its 2 ligands already.", "atoms_tried": 4, "largest_move_of_the_rest_Å": 0.75}]}, "the_modified_layer": {"about": "All in r²SCAN+rVV10, as means over each group. For the surface's own atoms, two numbers are the values before and after the modification. Bonds are judged by distance. A back bond joins two of the starting surface's atoms, other than H and terminal groups, and counts as broken once it's 25% longer or another atom has gone into it. ICOHP (more negative for a stronger covalent bond, and not a bond energy) and the bond order ICOBI come from our DFT code's own, still provisional projection, and compare only between bonds of the same elements. Bader's charges are left out where their basins are in doubt. Löwdin's depend on the projection, and show only trends.", "added_atoms": [{"atoms": "6 F, bonded to 1 Ga and 1 Zn", "height_over_those_Å": 0.69, "Bader_charge_e": -0.75, "Löwdin_charge_e": -0.55, "F–Zn": {"length_Å": 2.028, "range_Å": [1.97, 2.14], "ICOHP_eV": -1.23, "ICOBI": 0.14}, "F–Ga": {"length_Å": 1.849, "range_Å": [1.83, 1.89], "ICOHP_eV": -5.69, "ICOBI": 0.49}}, {"atoms": "2 F, bonded to 1 Ga and 1 Zn, with at least one of those over 0.6 Å above it", "height_over_those_Å": -0.22, "Bader_charge_e": -0.77, "Löwdin_charge_e": -0.56, "F–Ga": {"length_Å": 1.901, "range_Å": [1.87, 1.93], "ICOHP_eV": -4.91, "ICOBI": 0.41}, "F–Zn": {"length_Å": 1.962, "range_Å": [1.93, 1.99], "ICOHP_eV": -1.33, "ICOBI": 0.14}}, {"atoms": "2 F, bonded to 1 Ga and 1 In", "height_over_those_Å": 1.0, "Bader_charge_e": -0.75, "Löwdin_charge_e": -0.46, "F–In": {"length_Å": 2.134, "ICOHP_eV": -3.37, "ICOBI": 0.33}, "F–Ga": {"length_Å": 1.882, "ICOHP_eV": -5.06, "ICOBI": 0.44}}, {"atoms": "2 F, bonded to 1 Ga and 1 In, with at least one of those over 0.6 Å above it", "height_over_those_Å": -0.05, "Bader_charge_e": -0.77, "Löwdin_charge_e": -0.46, "F–Ga": {"length_Å": 1.874, "range_Å": [1.84, 1.9], "ICOHP_eV": -5.12, "ICOBI": 0.44}, "F–In": {"length_Å": 2.195, "range_Å": [2.08, 2.31], "ICOHP_eV": -3.01, "ICOBI": 0.29}}, {"atoms": "1 F, bonded to 1 Ga, 1 In and 1 Zn, with at least one of those over 0.6 Å above it", "height_over_those_Å": -0.58, "Bader_charge_e": -0.79, "Löwdin_charge_e": -0.52, "F–In": {"length_Å": 2.154, "ICOHP_eV": -3.07, "ICOBI": 0.29}, "F–Zn": {"length_Å": 2.346, "ICOHP_eV": -0.36, "ICOBI": 0.04}, "F–Ga": {"length_Å": 2.081, "ICOHP_eV": -3.03, "ICOBI": 0.26}}, {"atoms": "1 F, bonded to 2 Ga", "height_over_those_Å": 1.21, "Bader_charge_e": -0.74, "Löwdin_charge_e": -0.45, "F–Ga": {"length_Å": 1.928, "ICOHP_eV": -4.36, "ICOBI": 0.38}}, {"atoms": "1 F, bonded to 3 Zn, with at least one of those over 0.6 Å above it", "height_over_those_Å": 0.23, "Bader_charge_e": -0.76, "Löwdin_charge_e": -0.71, "F–Zn": {"length_Å": 2.035, "range_Å": [1.96, 2.15], "ICOHP_eV": -1.25, "ICOBI": 0.13}}, {"atoms": "1 F, bonded to 2 Zn", "height_over_those_Å": 1.01, "Bader_charge_e": -0.75, "Löwdin_charge_e": -0.71, "F–Zn": {"length_Å": 1.991, "ICOHP_eV": -1.48, "ICOBI": 0.17}}, {"atoms": "1 F, bonded to 1 In and 1 Zn", "height_over_those_Å": 0.78, "Bader_charge_e": -0.73, "Löwdin_charge_e": -0.57, "F–In": {"length_Å": 2.053, "ICOHP_eV": -4.5, "ICOBI": 0.45}, "F–Zn": {"length_Å": 2.038, "ICOHP_eV": -1.19, "ICOBI": 0.14}}, {"atoms": "1 F, bonded to 2 In and 1 Zn, with at least one of those over 0.6 Å above it", "height_over_those_Å": -0.06, "Bader_charge_e": -0.79, "Löwdin_charge_e": -0.53, "F–In": {"length_Å": 2.182, "range_Å": [2.11, 2.25], "ICOHP_eV": -2.98, "ICOBI": 0.27}, "F–Zn": {"length_Å": 2.128, "ICOHP_eV": -0.7, "ICOBI": 0.08}}], "lowest_and_highest_added_atom_over_the_starting_top_Å": [-3.72, -0.06], "mean_distance_to_the_nearest_like_added_atom_Å": {"F": 2.61}, "the_surface's_atoms": [{"atoms": "3 Ga, bonded to 1 F of the added atoms", "rise_Å": 0.07, "Bader_charge_e": [1.96, 2.0], "change_of_Löwdin_charge_e": 0.05, "back_bonds_an_atom": {"before": 4.3, "kept": 3.3, "lost_in_the_exchange": 1.0, "new": {"O": 0.3}}, "kept_back_bonds": {"to": "O", "length_Å": [1.899, 1.903], "ICOHP_eV": [-5.64, -5.58], "ICOBI": [0.584, 0.575]}}, {"atoms": "1 Ga, bonded to 2 F of the added atoms", "rise_Å": 0.1, "Bader_charge_e": [1.92, 2.07], "change_of_Löwdin_charge_e": 0.08, "back_bonds_an_atom": {"before": 4.0, "kept": 3.0, "lost_in_the_exchange": 1.0}, "kept_back_bonds": {"to": "O", "length_Å": [1.858, 1.909], "ICOHP_eV": [-5.86, -5.2], "ICOBI": [0.654, 0.544]}}, {"atoms": "2 Ga, bonded to 3 F of the added atoms", "rise_Å": 0.1, "Bader_charge_e": [1.91, 2.09], "change_of_Löwdin_charge_e": 0.17, "back_bonds_an_atom": {"before": 4.0, "kept": 1.5, "lost_in_the_exchange": 2.5, "new": {"O": 0.5}}, "kept_back_bonds": {"to": "O", "length_Å": [1.904, 1.872], "ICOHP_eV": [-5.24, -5.79], "ICOBI": [0.558, 0.611]}}, {"atoms": "1 Ga, bonded to 4 F of the added atoms", "rise_Å": 0.46, "Bader_charge_e": [1.89, 2.15], "change_of_Löwdin_charge_e": 0.26, "back_bonds_an_atom": {"before": 4.0, "kept": 1.0, "broken": 1.0, "lost_in_the_exchange": 2.0}, "kept_back_bonds": {"to": "O", "length_Å": [1.951, 1.891], "ICOHP_eV": [-3.93, -5.17], "ICOBI": [0.419, 0.551]}}, {"atoms": "2 In, bonded to 1 F of the added atoms", "rise_Å": -0.18, "Bader_charge_e": [1.92, 1.98], "change_of_Löwdin_charge_e": 0.04, "back_bonds_an_atom": {"before": 4.5, "kept": 3.5, "lost_in_the_exchange": 1.0, "new": {"O": 0.5}}, "kept_back_bonds": {"to": "O", "length_Å": [2.123, 2.09], "ICOHP_eV": [-4.25, -4.51], "ICOBI": [0.519, 0.532]}}, {"atoms": "1 In, bonded to 2 F of the added atoms", "rise_Å": -0.02, "Bader_charge_e": [1.94, 2.05], "change_of_Löwdin_charge_e": 0.1, "back_bonds_an_atom": {"before": 5.0, "kept": 3.0, "lost_in_the_exchange": 2.0}, "kept_back_bonds": {"to": "O", "length_Å": [2.169, 2.104], "ICOHP_eV": [-3.72, -4.35], "ICOBI": [0.458, 0.517]}}, {"atoms": "1 In, bonded to 4 F of the added atoms", "rise_Å": -0.68, "Bader_charge_e": [1.84, 2.11], "change_of_Löwdin_charge_e": 0.14, "back_bonds_an_atom": {"before": 4.0, "kept": 2.0, "lost_in_the_exchange": 2.0}, "kept_back_bonds": {"to": "O", "length_Å": [2.184, 2.141], "ICOHP_eV": [-3.42, -3.95], "ICOBI": [0.43, 0.471]}}, {"atoms": "1 Zn, bonded to 1 F of the added atoms", "rise_Å": -0.1, "Bader_charge_e": [1.31, 1.34], "change_of_Löwdin_charge_e": 0.02, "back_bonds_an_atom": {"before": 4.0, "kept": 3.0, "lost_in_the_exchange": 1.0}, "kept_back_bonds": {"to": "O", "length_Å": [2.009, 1.98], "ICOHP_eV": [-1.65, -1.73], "ICOBI": [0.218, 0.229]}}, {"atoms": "1 Zn, bonded to 2 F of the added atoms", "rise_Å": 0.1, "Bader_charge_e": [1.28, 1.41], "change_of_Löwdin_charge_e": 0.06, "back_bonds_an_atom": {"before": 4.0, "kept": 3.0, "lost_in_the_exchange": 1.0}, "kept_back_bonds": {"to": "O", "length_Å": [2.015, 2.054], "ICOHP_eV": [-1.58, -1.39], "ICOBI": [0.207, 0.178]}}, {"atoms": "2 Zn, bonded to 4 F of the added atoms", "rise_Å": 0.56, "Bader_charge_e": [1.3, 1.5], "change_of_Löwdin_charge_e": 0.08, "back_bonds_an_atom": {"before": 3.0, "kept": 1.0, "lost_in_the_exchange": 2.0, "new": {"O": 0.5}}, "kept_back_bonds": {"to": "O", "length_Å": [1.951, 2.099], "ICOHP_eV": [-1.86, -1.31], "ICOBI": [0.25, 0.177]}}, {"atoms": "1 Zn, bonded to 5 F of the added atoms", "rise_Å": 0.52, "Bader_charge_e": [1.28, 1.5], "change_of_Löwdin_charge_e": 0.1, "back_bonds_an_atom": {"before": 3.0, "kept": 1.0, "lost_in_the_exchange": 2.0}, "kept_back_bonds": {"to": "O", "length_Å": [2.065, 1.985], "ICOHP_eV": [-1.28, -1.64], "ICOBI": [0.171, 0.21]}}], "broken_back_bonds_in_the_cell": 1}, "levels_eV": {"about": "The edges are the highest filled and lowest empty levels on the mesh, from the vacuum over the top face. The whole slab's are often states of its untreated back, so the upper half's take only levels with a third or more of their weight above about the starting slab's middle, and can jump by 1 eV or more as a level crosses that share. They are a thin slab's, which may be surface states, and aren't the bulk's ionisation energy or electron affinity.", "edges": {"r²SCAN+rVV10": {"before": {"whole_slab": [-7.22, -5.3], "upper_half": [-7.22, -5.3]}, "after": {"whole_slab": [-8.32, -6.37], "upper_half": [-8.32, -4.91]}}, "HSE06": {"before": {"whole_slab": [-8.01, -4.99], "upper_half": [-8.01, -4.99]}, "after": {"whole_slab": [-9.29, -6.14], "upper_half": [-9.29, -4.71]}}}, "rise_of_the_vacuum_level_over_the_held_atoms'_potential": {"r²SCAN+rVV10": 1.25, "RPBE": 1.21, "rev-vdW-DF2": 1.2, "HSE06": 1.32}}, "other_structures": {"others_that_r²SCAN+rVV10_relaxed_to_within_0.01_to_0.2_eV_a_cell": 3}, "structure": {"about": "Relaxed in r²SCAN+rVV10, in Cartesian Å, and without its 37 deepest atoms.", "cell": [[10.829, 0.0, 0.0], [0.318, 10.751, 0.0], [0.0, 0.0, 31.0]], "added": ["F 7.10 7.74 13.30", "F 0.38 10.13 13.23", "F 9.58 7.45 13.02", "F 0.96 3.82 12.96", "F 1.15 6.55 12.90", "F 8.23 10.20 12.70", "F 8.89 2.37 12.38", "F 3.98 3.66 12.22", "F 5.09 8.90 12.20", "F 2.81 0.88 12.12", "F 2.39 8.66 11.65", "F 4.52 6.22 11.60", "F 6.37 10.65 10.95", "F 0.40 6.86 10.51", "F 8.54 0.87 10.33", "F 3.62 2.14 9.86", "F 5.57 8.44 9.69", "F 4.55 4.68 9.64"], "others": ["Zn 0.38 8.32 12.34", "Ga 8.16 6.57 12.19", "O 6.98 5.12 12.15", "Zn 9.63 0.39 12.09", "Ga 6.89 9.15 12.00", "Ga 0.40 5.26 11.84", "O 9.41 5.18 11.68", "In 2.17 2.75 11.56", "Ga 8.15 3.76 11.41", "Ga 5.37 4.55 11.38", "O 0.47 1.49 11.16", "Zn 1.78 10.48 11.11", "O 6.45 3.04 10.89", "O 7.79 7.92 10.88", "O 10.69 9.54 10.87", "Zn 4.00 7.93 10.79", "O 1.49 4.49 10.54", "In 6.62 1.42 9.65", "O 8.89 3.43 9.55", "In 10.32 1.91 9.42", "O 2.54 10.35 9.27", "Ga 10.32 9.14 9.17", "O 7.19 5.72 9.16", "Ga 7.16 7.59 9.15", "In 1.73 5.96 9.08", "O 3.26 7.37 8.96", "Ga 2.64 1.21 8.60", "Ga 8.71 4.95 8.51", "O 10.08 0.08 8.40", "O 1.25 2.37 8.32", "O 8.84 8.25 8.30", "Zn 5.83 4.60 8.19", "O 10.44 5.45 8.17", "O 0.68 8.16 8.06", "O 6.61 0.15 8.01", "Zn 2.42 8.98 7.97", "O 6.47 2.80 7.96", "O 6.29 7.77 7.38", "Zn 4.38 7.15 7.38", "O 2.18 5.18 7.18", "O 3.68 0.93 7.12", "In 0.57 3.85 6.89", "In 10.23 7.10 6.84", "In 7.68 9.35 6.78", "Zn 8.08 2.97 6.75", "O 9.91 2.41 6.73", "Ga 10.22 0.60 6.68"]}, "beyond_DFT": {"method": "The RPA is exact exchange and the random-phase approximation's correlation on PBEsol's orbitals, in our DFT code, as single points without spin on the r²SCAN+rVV10 structures, and rSE adds renormalised single excitations. The slabs have one shifted k-point, or 2×2 where that needed a large correction, and 10 Å or more of vacuum, and the response a cutoff of 200 eV, with our DFT code's own corrections for the mesh and that cutoff. A 2×2 mesh moved three such energies by at most 2%, and six with large corrections by 1 to 22% (about 0.02 eV at most). 400 eV moved three on Si(100) by about 1%. These values haven't been checked against measurements.", "k_mesh": "1×1", "reaction": "O(surface) + 2 HF(g) → 2 F(surface) + H₂O(g)", "mean_from_the_starting_surface_eV": {"RPA": -1.54, "RPA+rSE": -1.75}}, "run_times": ["r²SCAN+rVV10 relaxation of the starting surface in our DFT code, with other functionals' single points (93 atoms): 1,005 s on 16 vCPUs (Intel Xeon).", "r²SCAN+rVV10 relaxations of a gas in our DFT code, with other functionals' single points, 7 runs (2 to 4 atoms): 88 to 1,851 s each on 8 vCPUs (AMD EPYC, Intel Xeon).", "relaxations with the treatment undone, on the learned potential PET-MAD-S (1.6): 167 s on 16 vCPUs (Intel Xeon).", "HSE06 single points in our DFT code, from r²SCAN+rVV10's states (93 atoms): 36 s on one H200.", "basin hopping on the learned potentials PET-MAD-XS and PET-MAD-S (1.6), 2 runs (102 atoms): 2,274 to 2,560 s each on 16 vCPUs (Intel Xeon).", "random changes to structures, with no calculation: 7 s on 4 vCPUs (Intel Xeon).", "relaxations with a learned potential, and not DFT, 2 runs (102 atoms): 4 to 20 s each on one shared H100.", "r²SCAN+rVV10 relaxations of a coverage's candidates in our DFT code, with other functionals' single points (102 atoms): 1,214 s on 16 vCPUs (AMD EPYC).", "r²SCAN+rVV10 relaxations of the surfaces that products leave behind, in our DFT code, with other functionals' single points (98 atoms): 2,181 s on 16 vCPUs (AMD EPYC).", "HSE06 single points in our DFT code, from r²SCAN+rVV10's states (102 atoms): 4,932 s on 32 vCPUs (AMD EPYC 9755).", "the RPA on PBEsol's orbitals, in our DFT code, 2 runs (3 to 102 atoms): 14 to 49 s each on one H100.", "the RPA on PBEsol's orbitals, in our DFT code, 2 runs (2 to 93 atoms): 10 to 44 s each on one H200."]}